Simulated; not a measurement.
{"what": "Modifying a surface, as before an etch: added HCl, on hydroxylated bixbyite Y₂O₃(111), with 3.1 bridging OH per nm²", "coverage": "8 HCl molecules in the cell, which is 4.1 per nm², or 8 for each (1×1) cell of the unreconstructed face", "series": "The coverage changes, through 1, 2, 4, 6 and 8 in the cell.", "method": "Plane-wave PAW DFT in our DFT code, with a smooth cutoff centred on 570 eV, a Γ-centred 2×2 mesh, a dipole correction, and Gaussian smearing of 0.02 eV, extrapolated to zero. Slabs and gases were relaxed in r²SCAN+rVV10. RPBE, rev-vdW-DF2 and HSE06 are single points on the r²SCAN+rVV10 structures and lattice, and of those only rev-vdW-DF2 has dispersion. The cell keeps the untreated lattice, so a modified layer can be strained. Energies have no zero-point, thermal or spin–orbit terms, and none is a barrier. Each slab's energy had a search for lower electronic states, spin-polarised ones included (a lighter one in HSE06). Each gas is the lowest of a few shapes, in each functional's own lowest spin, which needn't be the measured ground state.", "starting_surface": "Y₄₈H₁₂O₇₈, over 194.0 Å². The slab was cut from the bulk crystal, with 3 trilayers, of which the lowest is held. Water was split on it, at places that were sought with the learned potential PET-MAD and ranked in r²SCAN+rVV10. Its back has the same ending, which is held too.", "search": "Basin hopping with short anneals, on the learned potentials PET-MAD-XS and PET-MAD-S (1.6), which have no spin, tried 13,625 structures, with the added atoms on the surface, in its bonds and beneath it. From the lowest, 400 more were tried on another learned potential. The lowest structures with other added elements were also tried here, first on a learned potential. The surface's own atoms could move, but none was added or lost. A structure didn't count if a molecule had come off (but for a hydride that hydrogen bonds hold), if two like added atoms had bonded, if one lay among the held atoms, or if it stood over 6 Å above the starting top. DFT calculated 20 of them and relaxed 17, with PET-MAD-S choosing the optimiser's steps. The lowest in this cell needn't be the real surface's form, nor one that it can reach.", "known_errors": "This surface's values haven't been checked against measurements. On elemental metals, r²SCAN+rVV10 overbound 14 measured adatoms by a mean 12% of their bonds (0.41 eV), and RPBE erred by 5%. Against nine measured enthalpies of reactions among main-group gases, the bare electronic energies were off by a mean 2% (0.16 eV) in r²SCAN+rVV10, 8% in RPBE, 5% in rev-vdW-DF2 and 2% in HSE06. Against four of tungsten's fluorides, which also lack spin–orbit coupling, r²SCAN+rVV10 overbound by a mean 7% (0.9 eV). Removal energies haven't been checked against measurements, and aren't etch rates. They can jump by several eV between coverages, with how well the hole heals. Of about 1,600 whose remaining atoms another calculation also reached, a fifth were over 10% lower with the rest in its lowest known form. RPBE's removal energies can be far below the others'. In one test each on Si, TiN and HfO₂, relaxing the slabs in RPBE at its own volume raised them by 1, 5 and 19% (up to 0.65 eV), which closed under a fifth of that difference. A second search, twice as hard and from another seed, ended over 0.05 eV a cell above or below the first in 3 of 78 plain overlayers, and in 33 of 76 rebuilt layers. Those 33 differed by a median 3% of the mean reaction energy (0.04 eV), and four by over 10%. On the same structures and one k-point, VASP differed from our DFT code by a mean 0.7% in both 173 reaction energies (0.01 eV) and 100 removal energies (0.03 eV). Lower structures can still have been missed. A rebuilt layer's shift of levels depends on the structure that its search ended in, which all the methods share. In 76 such layers a second search moved it by a mean 22% (0.24 eV) in r²SCAN+rVV10, and by up to 2 eV, with a change of sign. It moved 78 plain overlayers' shifts by a mean 4%, and seven of those by 0.05 to 0.5 eV.", "lowest_structure_in_r²SCAN+rVV10": "Back bonds broken in the cell: 10 (3 of them to the starting surface's bridging OH, NHₓ or F). Added atoms that lie beneath a neighbour, other than H on N, O or a halogen: 0. Still whole: 0 of the 8 HCl. New bonds among the surface's own atoms: 7 Y–O. Formed, and still on the surface: 2 H₂O.", "reaction_energies_eV (negative is downhill)": [{"reaction": "HCl(g) → HCl(surface, split or whole)", "mean_from_the_starting_surface": {"r²SCAN+rVV10": -2.19, "RPBE": -1.36, "rev-vdW-DF2": -1.93, "HSE06": -1.88}, "methods_on_its_sign": "they agree", "mean_from_6_to_8_in_the_cell": {"r²SCAN+rVV10": -1.34, "RPBE": -0.83, "rev-vdW-DF2": -1.22, "HSE06": -1.14}}], "taking_off_an_atom": {"about": "The energy to take one atom of the surface into the gas, alone or with ligands from within 5 Å. PET-MAD-S ranked up to 12 unlike atoms that have enough within that reach, mostly with only their own and the nearest others, and DFT relaxed what the easiest of those left behind. That had no further search, so each value is an upper bound on its reaction's energy in this cell. A lone atom was taken from a modified site. Bonds and moves are net changes, since a like atom can drop into the hole. Only these products were tried.", "from_this_surface": [{"leaves_as": "YCl₃(g)", "its_unpaired_electrons_in_r²SCAN+rVV10": 0, "energy_eV": {"r²SCAN+rVV10": 7.3, "RPBE": 4.45, "rev-vdW-DF2": 6.64, "HSE06": 6.01}, "methods_on_the_sign": "they agree", "bonds_cut": {"Y–O": 6, "Y–Cl": 7}, "net_bonds_gained_by_the_rest": {"Y–O": 2}, "its_ligands": "It had none of its 3 ligands, and took 3 from other atoms.", "atoms_tried": 9, "largest_move_of_the_rest_Å": 4.79}, {"leaves_as": "H₂O(g)", "its_unpaired_electrons_in_r²SCAN+rVV10": 0, "energy_eV": {"r²SCAN+rVV10": 0.63, "RPBE": 0.34, "rev-vdW-DF2": 0.59, "HSE06": 0.48}, "methods_on_the_sign": "they agree", "its_ligands": "It had 2 of its 2 ligands already.", "atoms_tried": 12, "largest_move_of_the_rest_Å": 0.19}]}, "the_modified_layer": {"about": "All in r²SCAN+rVV10, as means over each group. For the surface's own atoms, two numbers are the values before and after the modification. Bonds are judged by distance. A back bond joins two of the starting surface's atoms, other than H and terminal groups, and counts as broken once it's 25% longer or another atom has gone into it. ICOHP (more negative for a stronger covalent bond, and not a bond energy) and the bond order ICOBI come from our DFT code's own, still provisional projection, and compare only between bonds of the same elements. Bader's charges are left out where their basins are in doubt. Löwdin's depend on the projection, and show only trends. An H on an anion can lie near enough to Y to count as bonded to it, here and in the removals, which is only a contact.", "added_atoms": [{"atoms": "7 Cl, bonded to 3 Y", "height_over_those_Å": 1.85, "Bader_charge_e": -0.8, "Löwdin_charge_e": -0.39, "Cl–Y": {"length_Å": 2.895, "range_Å": [2.71, 3.12], "ICOHP_eV": -2.1, "ICOBI": 0.3}}, {"atoms": "1 Cl, bonded to 1 Y", "height_over_those_Å": 2.85, "Bader_charge_e": -0.78, "Löwdin_charge_e": -0.53, "Cl–Y": {"length_Å": 2.855, "ICOHP_eV": -2.32, "ICOBI": 0.36}}, {"atoms": "8 H, bonded to 1 O", "height_over_those_Å": 0.74, "Bader_charge_e": 0.59, "Löwdin_charge_e": 0.39, "H–O": {"length_Å": 0.97, "ICOHP_eV": -9.19, "ICOBI": 0.77}}], "lowest_and_highest_added_atom_over_the_starting_top_Å": [-1.33, 1.92], "mean_distance_to_the_nearest_like_added_atom_Å": {"H": 2.92, "Cl": 4.09}, "the_surface's_atoms": [{"atoms": "5 O, bonded to 1 H of the added atoms", "rise_Å": 0.32, "Bader_charge_e": [-1.47, -1.37], "change_of_Löwdin_charge_e": 0.03, "back_bonds_an_atom": {"before": 3.0, "kept": 2.8, "broken": 0.2, "new": {"Y": 0.2}}, "kept_back_bonds": {"to": "Y", "length_Å": [2.229, 2.396], "ICOHP_eV": [-4.34, -2.74], "ICOBI": [0.61, 0.336]}}, {"atoms": "1 lifted O, bonded to 1 H of the added atoms", "rise_Å": 2.19, "Bader_charge_e": [-1.35, -1.2], "change_of_Löwdin_charge_e": 0.1, "back_bonds_an_atom": {"before": 3.0, "kept": 0.0, "broken": 3.0}}, {"atoms": "1 lifted O, bonded to 2 H of the added atoms", "rise_Å": 2.6, "Bader_charge_e": [-1.46, -1.21], "change_of_Löwdin_charge_e": 0.06, "back_bonds_an_atom": {"before": 3.0, "kept": 0.0, "broken": 3.0}}, {"atoms": "9 Y, bonded to 1 Cl of the added atoms", "rise_Å": -0.04, "Bader_charge_e": [2.22, 2.23], "change_of_Löwdin_charge_e": -0.02, "back_bonds_an_atom": {"before": 5.8, "kept": 5.6, "broken": 0.2, "new": {"O": 0.3}}, "kept_back_bonds": {"to": "O", "length_Å": [2.304, 2.331], "ICOHP_eV": [-3.55, -3.22], "ICOBI": [0.481, 0.419]}}, {"atoms": "5 Y, bonded to 2 Cl of the added atoms", "rise_Å": -0.03, "Bader_charge_e": [2.22, 2.21], "change_of_Löwdin_charge_e": -0.06, "back_bonds_an_atom": {"before": 5.8, "kept": 4.6, "broken": 1.2, "new": {"O": 0.2}}, "kept_back_bonds": {"to": "O", "length_Å": [2.321, 2.278], "ICOHP_eV": [-3.41, -3.59], "ICOBI": [0.461, 0.483]}}, {"atoms": "1 Y, bonded to 3 Cl of the added atoms", "rise_Å": 0.09, "Bader_charge_e": [2.21, 2.19], "change_of_Löwdin_charge_e": -0.13, "back_bonds_an_atom": {"before": 6.0, "kept": 4.0, "broken": 2.0}, "kept_back_bonds": {"to": "O", "length_Å": [2.256, 2.247], "ICOHP_eV": [-3.68, -3.74], "ICOBI": [0.505, 0.506]}}], "broken_back_bonds_in_the_cell": 10, "held_by_hydrogen_bonds_alone": {"H₂O": 2}}, "levels_eV": {"about": "The edges are the highest filled and lowest empty levels on the mesh, from the vacuum over the top face. The whole slab's are often states of its untreated back, so the upper half's take only levels with a third or more of their weight above about the starting slab's middle, and can jump by 1 eV or more as a level crosses that share. They are a thin slab's, which may be surface states, and aren't the bulk's ionisation energy or electron affinity.", "edges": {"r²SCAN+rVV10": {"before": {"whole_slab": [-5.11, -1.26], "upper_half": [-5.11, -1.26]}, "after": {"whole_slab": [-6.02, -2.25], "upper_half": [-6.13, -1.9]}}, "HSE06": {"before": {"whole_slab": [-5.78, -1.14], "upper_half": [-5.78, -1.14]}, "after": {"whole_slab": [-6.69, -2.13], "upper_half": [-6.87, -1.49]}}}, "rise_of_the_vacuum_level_over_the_held_atoms'_potential": {"r²SCAN+rVV10": 1.01, "RPBE": 1.04, "rev-vdW-DF2": 0.95, "HSE06": 1.03}}, "other_structures": {"others_that_r²SCAN+rVV10_relaxed_to_within_0.01_to_0.2_eV_a_cell": 4, "some_with_other_sites_or_bonds (which needn't be the next lowest)": [{"r²SCAN+rVV10_energy_above_this_one_eV_a_cell": 0.34, "added_atoms": "8 H bonded to 1 O; 3 Cl bonded to 1 Y; 3 Cl bonded to 3 Y; 2 Cl bonded to 2 Y. Broken bonds of the surface's own: 6. New ones: 6."}, {"r²SCAN+rVV10_energy_above_this_one_eV_a_cell": 1.4, "added_atoms": "8 H bonded to 1 O; 4 Cl bonded to 1 Y; 2 Cl bonded to 2 Y; 2 Cl bonded to 3 Y. Broken bonds of the surface's own: 0."}]}, "structure": {"about": "Relaxed in r²SCAN+rVV10, in Cartesian Å, and without its 88 deepest atoms.", "cell": [[14.966, 0.0, 0.0], [-7.483, 12.961, 0.0], [0.0, 0.0, 30.0]], "added": ["H -6.81 12.69 14.57", "H -0.04 4.52 13.96", "H 1.06 1.03 13.84", "Cl 1.67 3.10 13.64", "H 9.54 5.53 12.54", "H 7.55 1.96 12.52", "H 3.61 1.93 12.45", "H -1.55 5.23 12.28", "Cl 5.45 5.28 12.27", "Cl 7.44 8.96 12.26", "Cl 11.39 2.14 12.22", "Cl -3.74 8.63 12.19", "Cl 3.72 8.92 12.12", "Cl 0.01 8.62 12.08", "Cl -1.97 11.90 12.04", "H 5.59 7.69 11.32"], "others": ["H -0.52 5.96 14.28", "O -0.80 5.13 13.88", "O 0.72 0.12 13.70", "H 1.76 5.45 12.53", "H 1.81 11.69 12.50", "H 5.89 11.72 12.40", "H -0.26 2.09 12.37", "H -5.77 12.23 12.36", "O 9.46 5.45 11.58", "O 1.76 5.44 11.57", "O 1.93 11.88 11.56", "O 7.56 2.03 11.56", "O 3.67 1.98 11.49", "O 5.74 11.90 11.47", "O -5.65 12.02 11.42", "O -0.18 2.05 11.41", "O -1.77 5.29 11.33", "Y 1.82 3.22 10.79", "Y 3.77 12.95 10.57", "Y -5.60 9.83 10.56", "Y 7.64 6.42 10.47", "Y 5.59 3.11 10.43", "Y 9.33 3.23 10.41", "Y 3.58 6.37 10.38", "O 5.63 7.60 10.35", "Y 11.30 6.34 10.33", "Y 0.01 0.05 10.32", "Y 7.52 0.03 10.30", "Y 1.89 9.76 10.25", "Y -0.04 6.41 10.24", "Y -1.87 9.75 10.24", "Y 5.63 9.92 10.13", "Y 3.68 0.04 10.12", "Y -1.80 3.25 10.09", "O 7.45 4.33 9.98", "O 11.21 4.18 9.81", "O 5.60 1.04 9.79", "O 1.84 7.54 9.79", "O -1.92 7.64 9.78", "O 0.04 10.80 9.78", "O 9.39 7.76 9.74", "O 3.55 4.24 9.74", "O 9.54 0.98 9.66", "O -3.86 10.68 9.63", "O 3.75 11.00 9.59", "O 0.24 4.21 9.58", "O 7.58 10.85 9.42", "O 1.74 1.15 9.40", "O 13.05 0.94 9.40", "O 7.41 6.47 8.33"]}, "run_times": ["r²SCAN+rVV10 relaxation of the starting surface in our DFT code, with other functionals' single points (138 atoms): 993 s on 16 vCPUs (AMD EPYC).", "r²SCAN+rVV10 relaxations of a gas in our DFT code, with other functionals' single points, 3 runs (2 to 4 atoms): 227 to 800 s each on 8 vCPUs (AMD EPYC).", "r²SCAN+rVV10 relaxations with the treatment undone, in our DFT code (138 atoms): 180 s on 16 vCPUs (Intel Xeon 6975P-C).", "HSE06 single points in our DFT code, from r²SCAN+rVV10's states, 2 runs (138 to 154 atoms): 5,564 to 17,793 s each on 32 vCPUs (Intel Xeon).", "basin hopping on the learned potentials PET-MAD-XS and PET-MAD-S (1.6), 2 runs (154 atoms): 6,931 to 10,393 s each on 16 vCPUs (AMD EPYC, Intel Xeon).", "random changes to structures, with no calculation, 2 runs: 6 to 10 s each on 4 vCPUs (AMD EPYC, Intel Xeon).", "relaxations with a learned potential, and not DFT, 3 runs (154 atoms): 2 to 38 s each on one shared H100.", "r²SCAN+rVV10 relaxations of a coverage's candidates in our DFT code, with other functionals' single points (154 atoms): 10,419 s on 16 vCPUs (Intel Xeon).", "r²SCAN+rVV10 relaxations of the surfaces that products leave behind, in our DFT code, with other functionals' single points (150 atoms): 5,184 s on 16 vCPUs (Intel Xeon)."]}